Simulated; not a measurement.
{"formula": "Bi3SbSe3", "space_group": "P2_1/m", "property": "spin–orbit splittings at the band edges", "method": {"name": "r²SCAN with spin–orbit coupling", "program": "dft", "known_error": "In our tests on 11 semiconductors with no atom heavier than tellurium, r²SCAN's split-off energies were typically 5% under the measured ones (in Carrier and Wei, arXiv:cond-mat/0403409), while its gaps are usually too narrow, and its spin splittings have had only one test against measurement (Sakano et al., arXiv:1205.3005)."}, "notes": ["The bands, and so the gap, were made self-consistent with spin–orbit coupling, with no atom moved.", "The remaining notes are on the crystal's structure and ground state.", "Without spin–orbit coupling, the gap in r²SCAN+rVV10 of a compound of Pb, Bi or Po can be far wider than the real one, as it is in PbTe and Bi₂Te₃.", "With spin–orbit coupling a gap in r²SCAN+rVV10 is usually too narrow, so it needn't be nearer the real one than the gap without."], "structure": {"cell": {"a": 8.706, "b": 4.248, "c": 12.115, "beta": 91.63}, "sites": [["Bi", "2e", 0.0985, 0.25, 0.1468], ["Bi", "2e", 0.617, 0.25, 0.1476], ["Bi", "2e", 0.641, 0.25, 0.6222], ["Sb", "2e", 0.6247, 0.25, 0.881], ["Se", "2e", 0.1191, 0.25, 0.876], ["Se", "2e", 0.1266, 0.25, 0.3716], ["Se", "2e", 0.6016, 0.25, 0.3794]], "relaxed_in": "r²SCAN+rVV10", "starting_structure": "a calculated one from the Alexandria database"}, "values": {"r²SCAN_gap_without_the_coupling_eV": 0.56, "r²SCAN_gap_with_the_coupling_eV": 0.0}, "ground_state": {"method": "r²SCAN+rVV10", "program": "dft", "energy_above_hull_meV_per_atom": 80, "magnetic_order": "none"}, "notes_on_the_results": {"notes": ["With the coupling any gap is under 0.05 eV in this functional, so there are no band edges to tell of."]}, "run_times": {"this_property": ["r²SCAN single point, 2 runs (14 atoms): 17 s (24 k-points) and 33 s (84 k-points) on 4 vCPUs (AMD EPYC).", "r²SCAN single point with band energies, 5 runs (14 atoms, 48 k-points): from 16 s (bands at 68 k-points) to 21 s (bands at 109 k-points) on 16 vCPUs (AMD EPYC), summing to 92 s.", "r²SCAN single point with band energies (14 atoms, 48 k-points, bands at 17 k-points): 30 s on 4 vCPUs (AMD EPYC).", "r²SCAN+SOC single point with band energies (14 atoms, 40 k-points, with a search for the band edges over many further k-points): 41 s on 16 vCPUs (AMD EPYC).", "Together these used 41 vCPU-minutes."]}}